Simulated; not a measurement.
{"formula": "Ti5Zn2In", "space_group": "I4/mmm", "property": "plasma frequency and Fermi velocity", "method": {"name": "r²SCAN", "program": "The DFT code and BoltzTraP2 26.3.1", "known_error": "In our tests on 28 metals, its plasma frequencies missed the measured ones by 13% in the median and were mostly too high, most of all in the magnets Fe and FeSn, at 1.7 and 2.6 times the measured."}, "notes": ["BoltzTraP2 interpolated the bands from 207 irreducible k-points. The sums over the Fermi surface are at 300 K, without spin–orbit coupling. The plasma frequency is Drude's, unscreened. All electrons are taken to have one mean free path λ, which isn't calculated. Correlations that make electrons heavier are left out.", "These are the figures of the magnetic order that is given, and can change much with that order.", "The remaining notes are on the crystal's structure and ground state.", "r²SCAN can give a metal moments that are too large, or that the real one lacks, and can choose the wrong order."], "caution": "The crystal's structure or ground state is in some doubt; see the notes after the results.", "structure": {"cell": {"a": 4.065, "c": 16.299}, "sites": [["Ti", "2a", 0, 0, 0], ["Ti", "8g", 0, 0.5, 0.1338], ["Zn", "4e", 0, 0, 0.2507], ["In", "2b", 0, 0, 0.5]], "relaxed_in": "r²SCAN", "starting_structure": "a calculated one from the Alexandria database"}, "values": {"plasma_frequency_eV": 2.83, "rms_fermi_velocity_1e5_m_per_s": 2.99, "resistivity_times_mean_free_path_1e-16_ohm_m2": 19.9, "lowest_plasma_frequency_eV": 1.37, "highest_plasma_frequency_eV": 3.33, "resistivity_times_mean_free_path_along_best_axis_1e-16_ohm_m2": 14.8, "resistivity_times_mean_free_path_along_worst_axis_1e-16_ohm_m2": 64.1}, "ground_state": {"method": "r²SCAN", "program": "dft", "energy_above_hull_meV_per_atom": 15, "magnetic_order": "antiferromagnetic", "kind_of_order_is_decided_in_this_method": false}, "notes_on_the_results": {"notes": ["The plasma frequency is 3.33 eV in the ab plane and 1.37 along c, with a root mean square of 2.83. On their own k-mesh, these sums have 0.58 states per eV and atom at the Fermi level.", "The resistivity times λ is 14.8 × 10⁻¹⁶ Ω m² in the ab plane and 64.1 along c, with a harmonic mean of 19.9.", "The remaining notes are on the crystal's structure and ground state.", "The magnetic order is undecided, since the lowest states are too close to rank with confidence."]}, "run_times": {"this_property": ["r²SCAN single point with band energies, 5 runs (16 atoms, 392 k-points, spin-polarised): from 24 s (bands at 40 k-points) to 83 s (bands at 320 k-points) on 16 vCPUs, summing to 3.9 min.", "BoltzTraP2, band interpolation and Boltzmann transport, 3 runs (16 atoms, 24 bands): from 6 s (40 irreducible k-points) to 7 s (207 irreducible k-points) on 4 vCPUs (AMD EPYC), summing to 20 s.", "Together these used 64 vCPU-minutes."]}}